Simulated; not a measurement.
{"formula": "Cu3Co3Te2O12", "space_group": "I2_13", "property": "effective masses", "method": {"name": "r²SCAN+U without spin–orbit coupling or phonons, as the bare bands' conductivity masses, averaged over each edge's carriers at 300 K", "program": "The DFT code and BoltzTraP2 26.3.1"}, "notes": ["The distance to the next band is the least at one k-point, among the states within 0.1 eV of the edge.", "A density-of-states mass is that of one band with both spins which would hold as many carriers.", "Spin–orbit coupling on its heavy atoms can change the masses markedly.", "The moments are held in their order, which a real crystal may have lost at 300 K. Another order, even of nearly the same energy, can halve or double a heavy mass.", "These masses can depend strongly on the U, and with the same U two codes differed by a quarter in one of our tests. Real carriers in such a crystal may hop as small polarons, which are left out.", "Coordinates of k are in the reciprocal axes of the conventional cell.", "The remaining notes are on the crystal's structure and ground state.", "r²SCAN binds monovalent Cu in oxides too weakly against divalent Cu and the metal, by about 0.1 eV for each Cu atom in our test against measurement. So it makes Cu₂O unstable against CuO and Cu, though the real one is stable.", "r²SCAN+U can choose the wrong magnetic order, or give one to a crystal that really has none."], "caution": "Some of these results are doubtful; see the notes after them.", "structure": {"cell": {"a": 9.592}, "sites": [["Cu", "12b", 0.4702, 0, 0.25], ["Co", "12b", 0.965, 0, 0.25], ["Te", "8a", 0.2543, 0.2543, 0.2543], ["O", "24c", 0.1069, 0.3759, 0.8264], ["O", "24c", 0.1134, 0.1295, 0.3329]], "relaxed_in": "r²SCAN+U (U = 2.3 eV on Co)", "starting_structure": "a calculated one from the Materials Project"}, "values": {"electron_mass_mₑ": 7.1, "electron_density_of_states_mass_mₑ": 8.6, "effective_density_of_conduction_states_at_300_K_per_cm3": 6.3e+20, "conduction_bottom_at": "near k = (0.2, 0.2, 0.13)", "distance_to_the_next_conduction_band_of_its_spin_eV": 0.0, "distance_to_the_conduction_bottom_of_the_other_spin_eV": 0.61, "hole_mass_mₑ": 8.4, "hole_density_of_states_mass_mₑ": 7.6, "effective_density_of_valence_states_at_300_K_per_cm3": 5.2e+20, "valence_top_at": "H", "distance_to_the_next_valence_band_of_its_spin_eV": 0.0, "distance_to_the_valence_top_of_the_other_spin_eV": 0.21}, "ground_state": {"method": "r²SCAN+U", "program": "dft", "energy_above_hull_meV_per_atom": 18, "magnetic_order": "ferrimagnetic", "kind_of_order_is_decided_in_this_method": false}, "notes_on_the_results": {"notes": ["Three bands of one spin meet at the valence top, to within 5 meV.", "HSE06 puts the conduction bottom at Γ, so the electrons' masses may differ from these.", "HSE06 puts the valence top near k = (0.67, 0.33, 0.33), so the holes' masses may differ from these.", "The gap of these bands, 1.05 eV, is well under HSE06's, 2.61, but HSE06 can overstate the gaps of such compounds, so either may be the nearer.", "The remaining notes are on the crystal's structure and ground state.", "The magnetic order is undecided, since the lowest states are too close to rank with confidence.", "The crystal has moments on Cu, which has no U, and in our tests on such compounds the gap in r²SCAN+U was typically a third of HSE06's."], "on_the_method": {"known_error": "We have no test on magnets or on bands as narrow as its electrons' and holes', whose masses depend strongly on the functional and the U, and whose real carriers often hop as small polarons."}}, "run_times": {"this_property": ["r²SCAN+U single point with band energies, 9 runs (40 atoms, 128 k-points, spin-polarised): from 30 s (bands at 2 k-points) to 3.8 min (bands at 160 k-points) on 16 vCPUs (AMD EPYC), summing to 18 min.", "BoltzTraP2, band interpolation and Boltzmann transport (40 atoms, 22 bands, 138 irreducible k-points): 9 s on 4 vCPUs (AMD EPYC).", "Together these used 4.7 vCPU-hours."]}}